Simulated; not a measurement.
{"formula": "Rb3Sb2OCl10", "space_group": "I4/mmm", "property": "electric field gradients and quadrupole couplings", "method": {"name": "r²SCAN+rVV10", "program": "dft", "known_error": "In our tests on 74 crystals, 83 quadrupole couplings of various elements lay typically 10% from the measured ones, and within 25% four times in five, though small ones can be far off."}, "notes": ["The gradients are for atoms at rest. Vzz is the tensor's principal value of largest size. A coupling is the size of eQVzz/h, for the isotope's tabulated quadrupole moment Q (Stone, IAEA, INDC(NDS)-0833, 2021). A site's number counts its element's sites in the structure's order.", "Spin–orbit coupling is left out, which can move the gradients at and beside Sb. In our tests it moved some heavy elements' by next to nothing, and Bi's in Bi₂Se₃ by over half."], "caution": "Some of these results are doubtful; see the notes after them.", "structure": {"cell": {"a": 7.147, "c": 17.942}, "sites": [["Rb", "2a", 0, 0, 0], ["Rb", "4d", 0, 0.5, 0.25], ["Sb", "4e", 0, 0, 0.3926], ["O", "2b", 0, 0, 0.5], ["Cl", "4e", 0, 0, 0.2532], ["Cl", "16m", 0.2436, 0.2436, 0.3837]], "relaxed_in": "r²SCAN+rVV10", "starting_structure": "a calculated one, made by putting other elements into a structure from the Materials Project or the Crystallography Open Database and relaxing it with the learned potential PET-OMat"}, "values": {"sites": {"Rb1": {"Vzz_1e21_V_per_m2": 1.17, "asymmetry": 0.0, "isotope": "87Rb", "quadrupole_coupling_size_MHz": 3.77, "highest_NQR_line_MHz": 1.89}, "Rb2": {"Vzz_1e21_V_per_m2": -0.63, "asymmetry": 0.0, "isotope": "87Rb", "quadrupole_coupling_size_MHz": 2.05, "highest_NQR_line_MHz": 1.02}, "Sb": {"Vzz_1e21_V_per_m2": -4.67, "asymmetry": 0.0, "isotope": "121Sb", "quadrupole_coupling_size_MHz": 61.3, "highest_NQR_line_MHz": 18.4}, "O": {"Vzz_1e21_V_per_m2": 18.3, "asymmetry": 0.0, "isotope": "17O", "quadrupole_coupling_size_MHz": 11.3, "highest_NQR_line_MHz": 3.4}, "Cl1": {"Vzz_1e21_V_per_m2": 19.6, "asymmetry": 0.0, "Vzz_axis": "along c (towards a neighbouring Sb)", "isotope": "35Cl", "quadrupole_coupling_size_MHz": 38.7, "highest_NQR_line_MHz": 19.3}, "Cl2": {"Vzz_1e21_V_per_m2": 19.7, "asymmetry": 0.02, "Vzz_axis": "towards a neighbouring Sb", "isotope": "35Cl", "quadrupole_coupling_size_MHz": 38.9, "highest_NQR_line_MHz": 19.4}}}, "ground_state": {"method": "r²SCAN+rVV10", "program": "dft", "energy_above_hull_meV_per_atom": 26, "magnetic_order": "none"}, "notes_on_the_results": {"notes": ["By Löwdin's projections, Cl1's p orbital along the axis of Vzz holds 1.59 electrons, and the two across it 1.95 each on average; Cl2's p orbital along the axis of Vzz holds 1.59 electrons, and the two across it 1.95 each on average. These counts move charge from anions to cations, so they compare only between sites with like neighbours, and to about 0.03 electron. In our tests such counts followed large changes of a gradient, but not always those of about 10%.", "At Rb1, Rb2, Sb and O, a coarser mesh of k-points may change the gradient by up to a quarter, or by 0.04 × 10²¹ V/m² where it is small.", "The remaining notes are on the crystal's structure and ground state.", "The ground state's Fermi level lies about 0.8 eV above a gap of about 1.2 eV, with 1 electron between them for every 16 atoms.", "By the formula's charges, its Sb has a partly filled s shell, so in the real crystal those ions may split into two valences and open a gap. In our tests BaBiO₃, SrBiO₃ and BiO₂ were metals with one Bi site, but had gaps in lower forms with two."]}, "run_times": {"this_property": ["r²SCAN+rVV10 single point with electric field gradients, 2 runs (16 atoms): 10 s (200 k-points) and 11 s (512 k-points) on 16 vCPUs (AMD EPYC).", "r²SCAN+rVV10 single point (16 atoms, 200 k-points): 10 s on 16 vCPUs (AMD EPYC).", "Together these used 8.3 vCPU-minutes."]}}